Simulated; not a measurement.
{"formula": "LiMnSb", "space_group": "P4/nmm", "property": "lattice thermal conductivity", "of": {"temperature_K": 300}, "method": {"name": "the phonons' Boltzmann equation with three-phonon, four-phonon and isotope scattering but none by spins, and wave-like tunnelling between branches, on forces from r²SCAN", "program": "The DFT code, phono3py 4.13 and FourPhonon 1.3, with our own scripts for the force constants", "known_error": "In our test of r²SCAN near 300 K on 44 crystals that are bonded in three dimensions, it lay typically 13% above single crystals' measured values and 50% above polycrystals', and one in ten was off by a factor of 2. None of those was a metal or a magnet, or held hydrogen."}, "notes": ["The crystal is taken as perfectly ordered, and any mixing of its elements on one kind of site, as in a solid solution, would usually lower the conductivity, and greatly if their masses differ widely.", "The conductivity is a mean over directions, for the perfect lattice as it is at 0 K, whether or not that survives to this temperature.", "The force constants were fitted to the forces in 54 randomly displaced supercells, with Born charges found by perturbation theory with PBEsol+U, on the crystal as relaxed in that, with a U of 3.9 eV on Mn.", "The forces are those of the antiferromagnetic state that was calculated, at 0 K. Heat that the spins carry is left out, and so is their scattering of phonons. That scattering would lower the lattice's part, above all where the spins are disordered. In our test at 300 K, MnF₂, MnO and MnTe, and NiO and Fe₂O₃ with a U, came out at 0.7 to 1.4 times their measured conductivities, but Cr₂O₃ at 3.4 times.", "The strongest bonds set the cubic forces' share, which says little of a loosely held atom.", "The carriers' medians are weighted by the heat that each mode carries, and that of the free path needn't be the product of the other two. These medians follow whichever modes still carry the heat, so more scattering can raise them.", "Branches are counted from the lowest at each wavevector.", "The phonons' mesh has 2,025 wavevectors, and a listed mode's share of the heat is that of all its equivalent wavevectors together. The modes nearest Γ also stand for the longer waves that the mesh misses, so their shares, and those of the lowest frequencies, depend on the mesh.", "Tunnelling between branches is in the conductivity, and is left out of the shares of the heat and of the medians.", "The grains' walls are taken to scatter every phonon. The values by axis within one grain include tunnelling.", "The heat capacity and the diffusivity too are the vibrations' alone.", "Wavevectors q are in the reciprocal axes of the conventional cell.", "The values leave out spin–orbit coupling.", "The remaining notes are on the crystal's structure and ground state.", "r²SCAN can choose the wrong magnetic order, or give one to a crystal that really has none."], "caution": "The crystal's structure or ground state is in some doubt; see the notes after the results.", "values": {"conductivity_W_per_m_K": 6.9, "conductivity_by_axis_W_per_m_K": {"a": 7.8, "b": 7.8, "c": 5.1}, "isotopically_pure_conductivity_W_per_m_K": 7.0, "conductivity_in_100_nm_grains_W_per_m_K": 3.9, "conductivity_by_axis_within_one_100_nm_grain_W_per_m_K": {"a": 4.7, "b": 4.7, "c": 2.3}, "frequency_below_which_heat_is_carried_in_100_nm_grains_cm-1": {"50%": 60, "90%": 154}, "percent_of_heat_by_the_lowest_three_branches_in_100_nm_grains": 69, "lattice_thermal_diffusivity_mm2_per_s": 4.1, "isochoric_heat_capacity_MJ_per_m3_K": 1.71, "heat_carriers": {"median_free_path_nm": 69, "median_speed_km_per_s": 2.0, "median_lifetime_ps": 28, "percent_of_heat_capacity_that_carries_half_the_heat": 1.2}, "frequency_below_which_heat_is_carried_cm-1": {"50%": 44, "90%": 96}, "percent_of_heat_by_frequency_cm-1": {"0 to 20": 15, "20 to 40": 29, "40 to 60": 25, "60 to 80": 17, "80 to 100": 4, "100 to 120": 3, "120 to 140": 0, "140 to 160": 1, "160 to 180": 1, "over 180": 4}, "percent_of_heat_by_branch": {"1": 24, "2": 25, "3": 32, "4": 6, "5": 5, "6": 1, "7 to 18": 6}, "modes_that_carry_the_most_heat": [{"branch": 3, "at": "q = (1/15, 0, 0)", "equivalent_wavevectors": 4, "frequency_cm-1": 20, "speed_km_per_s": 4.0, "lifetime_ps": 200, "percent_of_heat": 5.0}, {"branch": 3, "at": "q = (0, 0, 1/9)", "equivalent_wavevectors": 2, "frequency_cm-1": 21, "speed_km_per_s": 3.6, "lifetime_ps": 290, "percent_of_heat": 3.5}, {"branch": 2, "at": "q = (1/15, 0, 1/9)", "equivalent_wavevectors": 8, "frequency_cm-1": 17, "speed_km_per_s": 2.2, "lifetime_ps": 240, "percent_of_heat": 3.2}, {"branch": 3, "at": "q = (1/15, 0, 1/9)", "equivalent_wavevectors": 8, "frequency_cm-1": 29, "speed_km_per_s": 3.8, "lifetime_ps": 51, "percent_of_heat": 2.1}, {"branch": 1, "at": "q = (1/15, 0, 0)", "equivalent_wavevectors": 4, "frequency_cm-1": 10, "speed_km_per_s": 2.0, "lifetime_ps": 310, "percent_of_heat": 1.9}, {"branch": 3, "at": "q = (1/15, 1/15, 0)", "equivalent_wavevectors": 4, "frequency_cm-1": 26, "speed_km_per_s": 3.6, "lifetime_ps": 110, "percent_of_heat": 1.9}, {"branch": 1, "at": "q = (1/15, 1/15, 1/9)", "equivalent_wavevectors": 8, "frequency_cm-1": 19, "speed_km_per_s": 2.0, "lifetime_ps": 170, "percent_of_heat": 1.8}, {"branch": 2, "at": "q = (1/15, 1/15, 0)", "equivalent_wavevectors": 4, "frequency_cm-1": 18, "speed_km_per_s": 2.5, "lifetime_ps": 200, "percent_of_heat": 1.8}], "heat_capacity_weighted_anharmonic_linewidth_percent_of_frequency": 1.3, "cubic_forces_at_classical_thermal_displacements_percent_of_harmonic": 25, "four_phonon_percent_of_heat_carrying_phonons_scattering": 11, "tunnelling_percent_of_conductivity": 1}, "structure": {"origin_choice": 2, "cell": {"a": 4.522, "c": 6.615}, "sites": [["Li", "2a", 0.75, 0.25, 0], ["Mn", "2b", 0.75, 0.25, 0.5], ["Sb", "2c", 0.25, 0.25, 0.2597]], "relaxed_in": "r²SCAN", "starting_structure": "a calculated one from the Materials Project"}, "ground_state": {"method": "r²SCAN", "program": "dft", "energy_above_hull_meV_per_atom": 20, "magnetic_order": "antiferromagnetic"}, "notes_on_the_results": {"notes": ["The conductivity would be 14% higher without four-phonon scattering, and 1% lower in the relaxation-time approximation.", "Our own correction for the longest sound waves, which phono3py's mesh samples poorly, gives 11% of the conductivity.", "By the fitted force constants, the lowest optical mode at Γ is 74 cm⁻¹, moving the atoms mostly perpendicular to c, with 72% of its kinetic energy on Sb and 26% on Mn; and the lowest mode of the waves that double the cell, at Z, is 45 cm⁻¹, moving the atoms mostly perpendicular to c, with 64% of its kinetic energy on Sb and 35% on Mn. A mode can be low because its atoms are heavy, so these shares needn't show which atom is held most loosely.", "A separate calculation of its harmonic spectrum, by frozen waves, found no imaginary mode at its own wavevectors.", "The remaining notes are on the crystal's structure and ground state.", "The crystal lies 20 meV per atom above another structure of this formula, one from our own calculations in space group P4/nmm too but with its atoms arranged differently.", "Without a U, the gap in r²SCAN of a compound with moments on an open d shell can be several times too narrow."]}, "run_times": {"this_property": ["Drawing of randomly displaced supercells: 1 s on 4 vCPUs (AMD EPYC).", "r²SCAN single point, 58 runs (spin-polarised): from 16 s (36 atoms, 12 k-points) to 75 s (60 atoms, 18 k-points) on 16 vCPUs, summing to 28 min.", "PBEsol+U single point, 2 runs (12 atoms, spin-polarised): 8 s (32 k-points) and 11 s (128 k-points) on 4 vCPUs (AMD EPYC).", "PBEsol+U relaxation (12 atoms, 100 k-points, spin-polarised, 7 steps): 8 s on 16 vCPUs (Intel Xeon).", "PBEsol+U single point with band energies (12 atoms, 128 k-points, bands at 66 k-points, spin-polarised): 13 s on 16 vCPUs (AMD EPYC).", "PBEsol+U single point with band energies (12 atoms, 128 k-points, bands at 6 k-points, spin-polarised): 12 s on 4 vCPUs (AMD EPYC).", "PBEsol+U DFPT permittivity and Born charges with their ground state (12 atoms, 100 k-points, further k-points of its own for the field's response, spin-polarised): 52 s on 16 vCPUs (AMD EPYC).", "phono3py and FourPhonon, phonon Boltzmann transport with three-phonon scattering and randomly sampled four-phonon processes, after a fit of force constants to given forces (6 atoms, 2,025 three-phonon q-points): 4.1 min on 16 vCPUs (AMD EPYC).", "Together these used 8.9 vCPU-hours."]}}